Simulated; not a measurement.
{"formula": "Cu3AgZn2", "space_group": "C2/m", "property": "electric field gradients and quadrupole couplings", "method": {"name": "r²SCAN", "program": "dft", "known_error": "In our tests on 74 crystals, 83 quadrupole couplings of various elements lay typically 10% from the measured ones, and within 25% four times in five, though small ones can be far off."}, "notes": ["The gradients are for atoms at rest. Vzz is the tensor's principal value of largest size. A coupling is the size of eQVzz/h, for the isotope's tabulated quadrupole moment Q (Stone, IAEA, INDC(NDS)-0833, 2021). A site's number counts its element's sites in the structure's order."], "caution": "Some of these results are doubtful; see the notes after them.", "structure": {"cell": {"a": 13.68, "b": 3.569, "c": 7.772, "beta": 123.49}, "sites": [["Cu", "4i", 0.0804, 0, 0.19], ["Cu", "4i", 0.2485, 0, 0.1178], ["Cu", "4i", 0.418, 0, 0.0392], ["Ag", "4i", 0.4128, 0, 0.5407], ["Zn", "4i", 0.0908, 0, 0.7378], ["Zn", "4i", 0.261, 0, 0.6527]], "relaxed_in": "r²SCAN", "starting_structure": "a calculated one from the Alexandria database"}, "values": {"sites": {"Cu1": {"Vzz_1e21_V_per_m2": 1.0, "asymmetry": 0.48, "Vzz_axis": "at 29° to its shortest bond (to Cu)", "isotope": "63Cu", "quadrupole_coupling_size_MHz": 5.33, "highest_NQR_line_MHz": 2.77}, "Cu2": {"Vzz_1e21_V_per_m2": -1.06, "asymmetry": 0.46, "Vzz_axis": "towards a neighbouring Cu", "isotope": "63Cu", "quadrupole_coupling_size_MHz": 5.63, "highest_NQR_line_MHz": 2.91}, "Cu3": {"Vzz_1e21_V_per_m2": -0.94, "asymmetry": 0.89, "Vzz_axis": "at 71° to its shortest bond (to Cu)", "isotope": "63Cu", "quadrupole_coupling_size_MHz": 4.98, "highest_NQR_line_MHz": 2.8}, "Ag": {"Vzz_1e21_V_per_m2": -3.38, "asymmetry": 0.93}, "Zn1": {"Vzz_1e21_V_per_m2": -0.41, "asymmetry": 0.81, "isotope": "67Zn", "quadrupole_coupling_size_MHz": 1.21, "highest_NQR_line_MHz": 0.33}, "Zn2": {"Vzz_1e21_V_per_m2": -0.9, "asymmetry": 0.69, "isotope": "67Zn", "quadrupole_coupling_size_MHz": 2.65, "highest_NQR_line_MHz": 0.737}}}, "ground_state": {"method": "r²SCAN", "program": "dft", "energy_above_hull_meV_per_atom": 50, "magnetic_order": "none"}, "notes_on_the_results": {"notes": ["At Cu1, a coarser mesh of k-points changes the gradient by 8%.", "At Cu2, a coarser mesh of k-points changes the gradient by 8%.", "At Cu3, a coarser mesh of k-points changes the gradient by 11%.", "By Löwdin's projections, Cu1's d orbitals hold 9.83 electrons, and dxy + dx²−y² − (dxz + dyz)/2 − dz² is 0.00, with z along the axis of Vzz; Cu2's d orbitals hold 9.82 electrons, and dxy + dx²−y² − (dxz + dyz)/2 − dz² is 0.00, with z along the axis of Vzz; Cu3's d orbitals hold 9.81 electrons, and dxy + dx²−y² − (dxz + dyz)/2 − dz² is 0.00, with z along the axis of Vzz. These counts move charge from anions to cations, so they compare only between sites with like neighbours, and to about 0.03 electron. A positive imbalance makes Vzz more positive, but uneven p orbitals, which aren't counted, often outweigh it.", "At Ag, Zn1 and Zn2, a coarser mesh of k-points may change the gradient by up to a quarter, or by 0.04 × 10²¹ V/m² where it is small.", "Where the asymmetry is near 1, Vzz's sign and axis say little."]}, "run_times": {"this_property": ["r²SCAN single point with electric field gradients, 2 runs (12 atoms): 13 s (675 k-points) and 30 s (1,152 k-points) on 16 vCPUs (AMD EPYC).", "r²SCAN single point (12 atoms, 675 k-points): 24 s on 16 vCPUs (AMD EPYC).", "Together these used 18 vCPU-minutes."]}}